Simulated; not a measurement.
{"formula": "ScVO3", "space_group": "Pnma", "property": "band gap", "method": {"name": "HSE06, without phonons or spin–orbit coupling", "program": "dft", "known_error": "In our tests on seven magnetic oxides of Ti or V, HSE06's gap was 0.9 to 2.2 eV wider than the measured one."}, "notes": ["HSE06's band edges were sought on its k-mesh, at points where the ground state's bands lie at or near their edges, and where its own levels pointed to a narrower gap. So a place that symmetry doesn't fix is usually taken from those bands, and is only rough.", "Excitations within a partly filled d shell can absorb light far below this gap.", "Coordinates of k are in the reciprocal axes of the conventional cell.", "The remaining notes are on the crystal's structure and ground state.", "r²SCAN+U can choose the wrong magnetic order, or give one to a crystal that really has none."], "values": {"band_gap_eV": 2.7, "gap_type": "indirect", "valence_top_at": "near k = (0.31, 0.01, 0.02)", "conduction_bottom_at": "Γ", "least_direct_gap_eV": 2.75, "least_direct_gap_at": "near k = (0, 0, 0.28)", "sizes_of_the_largest_moments_within_atomic_spheres_μB": {"V": 1.51}}, "structure": {"cell": {"a": 5.336, "b": 7.693, "c": 5.035}, "sites": [["Sc", "4c", 0.0663, 0.25, 0.4786], ["V", "4a", 0, 0, 0], ["O", "4c", 0.4301, 0.25, 0.6445], ["O", "8d", 0.1947, 0.5747, 0.6869]], "relaxed_in": "r²SCAN+U (U = 1 eV on V)", "starting_structure": "a calculated one from the Materials Project"}, "ground_state": {"method": "r²SCAN+U", "program": "dft", "energy_above_hull_meV_per_atom": 35, "band_gap_eV": 1.18, "magnetic_order": "antiferromagnetic"}, "run_times": {"this_property": ["HSE06 single point with band energies (20 atoms, 32 k-points, bands at 6 k-points, spin-polarised): 4.0 min on 16 vCPUs (AMD EPYC)."]}}